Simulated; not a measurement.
{"formula": "LaMgPd6", "space_group": "P4/mmm", "property": "plasma frequency and Fermi velocity", "method": {"name": "r²SCAN", "program": "The DFT code and BoltzTraP2 26.3.1", "known_error": "In our tests on 28 metals, its plasma frequencies missed the measured ones by 13% in the median and were mostly too high, most of all in the magnets Fe and FeSn, at 1.7 and 2.6 times the measured."}, "notes": ["BoltzTraP2 interpolated the bands from 13050 irreducible k-points. The sums over the Fermi surface are at 300 K, without spin–orbit coupling. The plasma frequency is Drude's, unscreened. All electrons are taken to have one mean free path λ, which isn't calculated. Correlations that make electrons heavier are left out."], "structure": {"cell": {"a": 4.133, "c": 7.93}, "sites": [["La", "1a", 0, 0, 0], ["Mg", "1b", 0, 0, 0.5], ["Pd", "1c", 0.5, 0.5, 0], ["Pd", "1d", 0.5, 0.5, 0.5], ["Pd", "4i", 0, 0.5, 0.269]], "relaxed_in": "r²SCAN", "starting_structure": "a calculated one from the Alexandria database"}, "values": {"plasma_frequency_eV": 3.85, "rms_fermi_velocity_1e5_m_per_s": 3.66, "resistivity_times_mean_free_path_1e-16_ohm_m2": 14.7, "lowest_plasma_frequency_eV": 3.68, "highest_plasma_frequency_eV": 3.94, "resistivity_times_mean_free_path_along_best_axis_1e-16_ohm_m2": 14.5, "resistivity_times_mean_free_path_along_worst_axis_1e-16_ohm_m2": 15.0}, "ground_state": {"method": "r²SCAN", "program": "dft", "energy_above_hull_meV_per_atom": 25, "magnetic_order": "none"}, "notes_on_the_results": {"notes": ["The plasma frequency is 3.94 eV in the ab plane and 3.68 along c, with a root mean square of 3.85. On their own k-mesh, these sums have 0.72 states per eV and atom at the Fermi level.", "The resistivity times λ is 14.5 × 10⁻¹⁶ Ω m² in the ab plane and 15.0 along c, with a harmonic mean of 14.7."]}, "run_times": {"this_property": ["r²SCAN single point with band energies, 2 runs (8 atoms, 384 k-points): 15 s (bands at 65 k-points) and 16 s (bands at 147 k-points) on 4 vCPUs (AMD EPYC).", "r²SCAN single point with band energies, 27 runs (8 atoms, 384 k-points): from 12 s (bands at 320 k-points) to 24 s (bands at 1,186 k-points) on 16 vCPUs, summing to 8.1 min.", "BoltzTraP2, band interpolation and Boltzmann transport, 5 runs (8 atoms, 6 bands): from 7 s (65 irreducible k-points) to 54 s (2,312 irreducible k-points) on 4 vCPUs (AMD EPYC), summing to 90 s.", "BoltzTraP2, band interpolation and Boltzmann transport, 2 runs (8 atoms, 6 bands): 5.1 min (6,336 irreducible k-points) and 16 min (13,050 irreducible k-points) on 32 vCPUs.", "Together these used 13 vCPU-hours."]}}